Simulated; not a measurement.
{"formula": "YCoP", "space_group": "P6_3/mmc", "property": "magnetic ordering temperature, exchange couplings and magnons", "method": {"name": "r²SCAN linear response, with a classical Monte Carlo", "program": "The DFT code and UppASD 6.0.2"}, "notes": ["The spins are turned slightly, with all the electrons free to relax, and the energy is mapped on E = −Σ J e·e over pairs of unit vectors, so a positive J favours parallel spins.", "The model leaves out anisotropy, which can hold a collinear order against a small gain.", "The Curie–Weiss temperature is much rougher than an ordering temperature, and can have the wrong sign where couplings compete.", "A coupling's neighbours are the number of such pairs that an atom of its first site has, on average.", "An element's sites are numbered as they come in the structure.", "The remaining notes are on the crystal's structure and ground state.", "r²SCAN puts the magnetic metals Cr, Fe and Co too low in energy beside many of their compounds, so one that has been made can seem unstable, most of all where that element is among its competing phases.", "r²SCAN can give a metal moments that are too large, or that the real one lacks, and can choose the wrong order."], "caution": "Some of these results are doubtful; see the notes after them.", "structure": {"cell": {"a": 3.825, "c": 15.955}, "sites": [["Y", "2a", 0, 0, 0], ["Y", "2b", 0, 0, 0.25], ["Co", "4f", "1/3", "2/3", 0.1277], ["P", "4f", "1/3", "2/3", 0.624]], "relaxed_in": "r²SCAN", "starting_structure": "a guess, made by putting other elements into another crystal's structure, and relaxing or resizing it with learned potentials"}, "values": {"curie_temperature_K": null, "mean_field_temperature_K": null, "curie_weiss_temperature_K": 189, "model_keeps_the_order": false, "magnon_bandwidth_meV": null, "mean_spins_with_what_they_induce_μB": {"Co": 0.53}, "chief_couplings": [{"pair": "Co–Co", "distance_Å": 3.83, "neighbours": 6, "J_meV": 2.27}, {"pair": "Co–Co", "distance_Å": 3.9, "neighbours": 1, "J_meV": -1.5}, {"pair": "Co–Co", "distance_Å": 4.64, "neighbours": 3, "J_meV": 1.6}, {"pair": "Co–Co", "distance_Å": 5.46, "neighbours": 6, "J_meV": -0.65}, {"pair": "Co–Co", "distance_Å": 6.01, "neighbours": 3, "J_meV": 2.47}, {"pair": "Co–Co", "distance_Å": 6.63, "neighbours": 6, "J_meV": 1.07}, {"pair": "Co–Co", "distance_Å": 7.65, "neighbours": 6, "J_meV": 3.19}, {"pair": "Co–Co", "distance_Å": 11.48, "neighbours": 6, "J_meV": -0.88}]}, "ground_state": {"method": "r²SCAN", "program": "dft", "energy_above_hull_meV_per_atom": 169, "magnetic_order": "ferromagnetic", "kind_of_order_is_decided_in_this_method": false}, "notes_on_the_results": {"notes": ["In this calculation it is a metal. The moments on Y1 (0.15 μB) and Y2 (0.12 μB) count as induced, and not as spins. Induced moments are by Hirshfeld's partitioning.", "All of one atom's couplings add up to: Co +48.8 meV. The model fades them out between 12 and 24 Å, and each sum is of the faded ones, though the chief couplings are given whole.", "Cooled in UppASD, the model ends in a spiral or canted state, 2.2 meV per spin below this order. That gain is 8.4% of the cooled state's energy. In that state the Co–Co pairs at 3.90 Å that are parallel in this order have a mean cosine of −0.37, and the Co–Co pairs at 5.46 Å that are parallel in this order have a mean cosine of −0.37.", "In a classical Monte Carlo (UppASD) the cooled state orders at 175 K, against 206 K in mean field. Since that state isn't the collinear order that was calculated, neither of its temperatures is given as a value. Couplings from small turns may not hold so far from the calculated order, so they suggest only that turning some spins would lower it. Moments this small change their size as they turn, which the model leaves out, so the temperatures may be wrong by a factor of two or more.", "The response is on a k-mesh of 676 points, with a smearing of 0.1 eV.", "A metal's distant couplings converge slowly. In our test on 142 metals of up to 16 atoms, by the force theorem, a k-mesh 1.5 times as fine, with the couplings faded out by 36 Å, changed the mean-field temperature by a median 1%. It changed those stiffnesses and magnon speeds that we would give as values by a median 3%, and one in ten by over 14%, and it reversed the order's stability against small turns in 9 of the metals.", "The remaining notes are on the crystal's structure and ground state.", "Another structure of this formula, one from Alexandria in space group I4_1md, lies 6 meV per atom below the crystal.", "The magnetic order is undecided, since the lowest states are too close to rank with confidence."]}, "run_times": {"this_property": ["r²SCAN single point (12 atoms, 98 k-points, spin-polarised, light settings): 13 s on 4 vCPUs (Intel Xeon).", "r²SCAN single point with exchange couplings (12 atoms, 676 k-points, spin-polarised): 26 min on 8 vCPUs (Intel Xeon).", "UppASD, classical Heisenberg Monte Carlo temperature scan with the model's ground state (4 spins and 2,308 couplings per cell, supercells of some thousands of spins): 24 min on 2 vCPUs (AMD EPYC).", "Together these used 4.3 vCPU-hours."]}}